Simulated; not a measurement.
{"formula": "Ag4AuZn10", "space_group": "C2/m", "property": "electric field gradients and quadrupole couplings", "method": {"name": "r²SCAN", "program": "dft", "known_error": "These runs use's own PAW data, which differ from the ground state's."}, "notes": ["The gradients are for atoms at rest. Vzz is the tensor's principal value of largest size. A coupling is the size of eQVzz/h, for the isotope's tabulated quadrupole moment Q (Stone, IAEA, INDC(NDS)-0833, 2021). A site's number counts its element's sites in the structure's order.", "Spin–orbit coupling is left out, which can move the gradients at and beside Au. In our tests it moved some heavy elements' by next to nothing, and Bi's in Bi₂Se₃ by over half."], "structure": {"cell": {"a": 9.812, "b": 7.488, "c": 7.374, "beta": 116.45}, "sites": [["Ag", "4i", 0.2027, 0, 0.7978], ["Ag", "4i", 0.4032, 0, 0.6048], ["Au", "2a", 0, 0, 0], ["Zn", "4h", 0, 0.1934, 0.5], ["Zn", "8j", 0.1008, 0.3043, 0.901], ["Zn", "8j", 0.2005, 0.1894, 0.3017]], "relaxed_in": "r²SCAN", "starting_structure": "a calculated one from the Alexandria database"}, "values": {"sites": {"Ag1": {"Vzz_1e21_V_per_m2": 4.72, "asymmetry": 0.67}, "Ag2": {"Vzz_1e21_V_per_m2": 5.37, "asymmetry": 0.57}, "Au": {"Vzz_1e21_V_per_m2": 17.9, "asymmetry": 0.22, "Vzz_axis": "at 89° to its shortest bond (to Zn)", "isotope": "197Au", "quadrupole_coupling_size_MHz": 237, "highest_NQR_line_MHz": 119}, "Zn1": {"Vzz_1e21_V_per_m2": 3.14, "asymmetry": 0.19, "isotope": "67Zn", "quadrupole_coupling_size_MHz": 9.26, "highest_NQR_line_MHz": 2.76}, "Zn2": {"Vzz_1e21_V_per_m2": 3.22, "asymmetry": 0.17, "isotope": "67Zn", "quadrupole_coupling_size_MHz": 9.49, "highest_NQR_line_MHz": 2.83}, "Zn3": {"Vzz_1e21_V_per_m2": 3.79, "asymmetry": 0.51, "isotope": "67Zn", "quadrupole_coupling_size_MHz": 11.2, "highest_NQR_line_MHz": 3.21}}}, "ground_state": {"method": "r²SCAN", "program": "dft", "energy_above_hull_meV_per_atom": 84, "magnetic_order": "none"}, "notes_on_the_results": {"notes": ["By Löwdin's projections in the DFT code, Au's d orbitals hold 9.79 electrons, and dxy + dx²−y² − (dxz + dyz)/2 − dz² is −0.04, with z along the axis of Vzz. These counts move charge from anions to cations, so they compare only between sites with like neighbours, and to about 0.03 electron. A positive imbalance makes Vzz more positive, but uneven p orbitals, which aren't counted, often outweigh it.", "The gradient at Au is less sure than the known error says. Those of linear gold(I) were 11 to 38% too small, and those of square-planar gold(III) up to 1.9 mm/s off, most of all where the measured one is near zero.", "At Ag1, Ag2, Zn1, Zn2 and Zn3, a coarser mesh of k-points may change the gradient by up to a quarter, or by 0.04 × 10²¹ V/m² where it is small."]}, "run_times": {"this_property": ["r²SCAN single point with electric field gradients (15 atoms, 847 k-points): 49 s on 16 vCPUs (Intel Xeon).", "r²SCAN single point with electric field gradients on a coarser k-mesh as a check (15 atoms, 384 k-points): 48 s on 4 vCPUs (Intel Xeon).", "r²SCAN single point (15 atoms, 384 k-points): 17 s on 16 vCPUs (AMD EPYC).", "Together these used 21 vCPU-minutes."]}}